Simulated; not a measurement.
{"formula": "LaOS", "space_group": "Cmce", "property": "orbital make-up of the electronic states", "method": {"name": "r²SCAN, with Löwdin's projections of the states", "program": "our DFT code", "known_error": "In our tests on 61 crystals, our DFT code and VASP agreed within 0.05 eV on a centre and 1 point on a share nine times in ten, but another choice of orbitals often changes a share by 10 to 60% of itself, and typically moves a centre by 0.1 eV, or by 0.3 for an early metal's d and 0.7 for a metal's p."}, "notes": ["Our DFT code projects the states on free atoms' orbitals, made orthogonal by Löwdin's method, and our own script averages over energy, so counts and shares are approximate.", "A shell's centre is the mean energy of the middle 80% of its filled states, over all its element's atoms, and its marks are the means around their 10% and 90% points. Its count includes its share of the bonds, so a formally empty shell has one too.", "What a shell has below the lowest energy that is counted, as in the 2s bands of N, O and F, is left out, so its count can be short.", "Energies are from the valence-band top, and states are counted down to −12 eV. A shell may have gaps between its marks, so its centre is a mean and needn't be a level. Weight in a distant band can pull a mark far out, and the centre too.", "The shares of the highest filled and the lowest empty state are means over any states that are degenerate with them. Those within 0.3 eV can differ, since a flatter band nearby can outweigh that state.", "The rest of the states lies in shells that aren't named, such as most elements' outer s, or in no orbital, as between the atoms. Most metals' empty p shells aren't projected on, so their neighbours' counts and shares take in part of that weight.", "The d shell of La is wide enough to take in part of the neighbours' states, so its weight in the filled states can be too high.", "The f shell of La is empty in the free atom, so its count is mixed in from other states, and its weight in the filled states depends much on the projection.", "r²SCAN puts the empty f levels of La too low, so their share of the lowest empty states can be too high.", "The remaining notes are on the crystal's structure and ground state.", "The gap in r²SCAN is typically 20 to 30% too narrow, by our tests."], "structure": {"cell": {"a": 13.27, "b": 5.95, "c": 5.945}, "sites": [["La", "8d", 0.1612, 0, 0], ["O", "8e", 0.25, 0.2442, 0.25], ["S", "8f", 0, 0.1247, 0.625]], "relaxed_in": "r²SCAN", "starting_structure": "a calculated one from the Materials Project"}, "values": {"filled_shells": {"La 5d": {"electrons_per_atom": 1.3, "centre_eV": -3.61, "lower_mark_eV": -5.5, "upper_mark_eV": -1.9}, "La 4f": {"electrons_per_atom": 0.2, "centre_eV": -2.76, "lower_mark_eV": -3.9, "upper_mark_eV": -1.2}, "O 2p": {"electrons_per_atom": 4.7, "centre_eV": -3.27, "lower_mark_eV": -4.0, "upper_mark_eV": -2.4}, "S 3p": {"electrons_per_atom": 4.3, "centre_eV": -3.2, "lower_mark_eV": -5.5, "upper_mark_eV": -1.1}}, "shares_within_0.3_eV_of_the_valence_band_top_percent": {"S 3p": 87, "La 5d": 8, "La 4f": 4, "O 2p": 1, "the rest": 1}, "shares_within_0.3_eV_of_the_conduction_band_bottom_percent": {"S 3p": 49, "La 5d": 21, "La 4f": 10, "O 2p": 2, "the rest": 19}, "shares_of_the_highest_filled_state_percent": {"S 3p": 88, "La 5d": 7, "La 4f": 4, "the rest": 1}, "shares_of_the_lowest_empty_state_percent": {"S 3p": 48, "La 5d": 22, "La 4f": 8, "O 2p": 1, "the rest": 20}}, "ground_state": {"method": "r²SCAN", "program": "our DFT code", "energy_above_hull_meV_per_atom": 0, "magnetic_order": "none"}, "notes_on_the_results": {"notes": ["The remaining notes are on the crystal's structure and ground state.", "The crystal's relaxation began in space group Pbcm with 24 atoms in the primitive cell, and ended within 0.03 Å of the higher symmetry of space group Cmce."]}, "run_times": {"this_property": ["Our DFT code, r²SCAN single point with density of states (12 atoms, 5×5×5 k-mesh, 10×10×10 k-mesh for the density of states): 19 s on 16 vCPUs (AMD EPYC)."]}}